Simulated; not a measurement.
{"formula": "Tl2ScNpS4", "space_group": "P2/m", "property": "orbital make-up of the electronic states", "method": {"name": "r²SCAN+rVV10, with Löwdin's projections of the states", "program": "our DFT code", "known_error": "In our tests on 61 crystals, our DFT code and VASP agreed within 0.05 eV on a centre and 1 point on a share nine times in ten, but another choice of orbitals often changes a share by 10 to 60% of itself, and typically moves a centre by 0.1 eV, or by 0.3 for an early metal's d and 0.7 for a metal's p."}, "notes": ["Our DFT code projects the states on free atoms' orbitals, made orthogonal by Löwdin's method, and our own script averages over energy, so counts and shares are approximate.", "A shell's centre is the mean energy of the middle 80% of its filled states, over all its element's atoms, and its marks are the means around their 10% and 90% points. Its count includes its share of the bonds, so a formally empty shell has one too.", "Energies are from the valence-band top, and states are counted down to −12 eV, or −17 for Tl 6s, Tl 6p, Sc 3d, Np 6d and S 3p. A shell may have gaps between its marks, so its centre is a mean and needn't be a level. Weight in a distant band can pull a mark far out, and the centre too.", "In reality the 5f states of Np are much changed by spin–orbit coupling and by correlation, which are left out, so their figures are only a rough guide.", "The shares of the highest filled and the lowest empty state are means over any states that are degenerate with them. Those within 0.3 eV can differ, since a flatter band nearby can outweigh that state.", "The rest of the states lies in shells that aren't named, such as most elements' outer s, or in no orbital, as between the atoms. Most metals' empty p shells aren't projected on, so their neighbours' counts and shares take in part of that weight.", "The d shells of Sc and Np are wide enough to take in part of the neighbours' states, so their weight in the filled states can be too high.", "These states are calculated without spin–orbit coupling, which would split Tl 6p, and could mix or swap the make-up of the band edges.", "The remaining notes are on the crystal's structure and ground state.", "A partly filled 5f shell has several states in r²SCAN, and a calculation can end in one that is up to 0.1 eV per atom above the lowest, with another gap and another ranking of the magnetic orders.", "The ground state's moments on neptunium are the spins alone, without the orbital moments that spin–orbit coupling brings. The real moments on neptunium, and their order, may be quite different, or they may vanish.", "r²SCAN puts the filled 5f levels of neptunium too high and the empty ones too low, so the real gap may be much wider than r²SCAN's.", "With spin–orbit coupling a gap in r²SCAN+rVV10 is usually too narrow, so it needn't be nearer the real one than the gap without.", "r²SCAN+rVV10 can choose the wrong magnetic order, or give one to a crystal that really has none."], "structure": {"cell": {"a": 6.836, "b": 3.94, "c": 7.749, "beta": 106.95}, "sites": [["Tl", "1a", 0, 0, 0], ["Tl", "1e", 0.5, 0.5, 0], ["Sc", "1f", 0, 0.5, 0.5], ["Np", "1g", 0.5, 0, 0.5], ["S", "2m", 0.2153, 0, 0.6926], ["S", "2n", 0.249, 0.5, 0.3005]], "relaxed_in": "r²SCAN+rVV10", "starting_structure": "a calculated one from the Alexandria database"}, "values": {"filled_shells": {"Tl 6s": {"electrons_per_atom": 1.9, "centre_eV": -5.63, "lower_mark_eV": -7.4, "upper_mark_eV": -2.3}, "Tl 6p": {"electrons_per_atom": 0.9, "centre_eV": null, "lower_mark_eV": null, "upper_mark_eV": -2.9}, "Sc 3d": {"electrons_per_atom": 1.6, "centre_eV": null, "lower_mark_eV": null, "upper_mark_eV": -2.0}, "Np 6d": {"electrons_per_atom": 2.0, "centre_eV": null, "lower_mark_eV": null, "upper_mark_eV": -2.5}, "Np 5f": {"electrons_per_atom": 4.2, "centre_eV": -0.92, "lower_mark_eV": -2.7, "upper_mark_eV": -0.6}, "S 3p": {"electrons_per_atom": 4.6, "centre_eV": -3.66, "lower_mark_eV": -5.4, "upper_mark_eV": -2.4}}, "shares_within_0.3_eV_of_the_valence_band_top_percent": {"Np 5f": 69, "S 3p": 20, "Np 6d": 5, "Sc 3d": 4, "Tl 6p": 2, "the rest": 2}, "shares_within_0.3_eV_of_the_conduction_band_bottom_percent": {"Sc 3d": 32, "Tl 6p": 30, "Np 6d": 12, "S 3p": 11, "Np 5f": 5, "Tl 6s": 1, "the rest": 9}, "shares_of_the_highest_filled_state_percent": {"Np 5f": 69, "S 3p": 25, "Sc 3d": 5, "the rest": 1}, "shares_of_the_lowest_empty_state_percent": {"Tl 6p": 64, "S 3p": 18, "Np 5f": 7, "Sc 3d": 1, "the rest": 10}}, "ground_state": {"method": "r²SCAN+rVV10", "program": "our DFT code", "energy_above_hull_meV_per_atom": 25, "magnetic_order": "antiferromagnetic"}, "notes_on_the_results": {"notes": ["Part of Tl 6p lies far down, among the s bands, which pull its lower mark down to −13.4 eV, and can pull its centre too, which comes out at −5.95 eV, so neither is given as a value.", "Part of Sc 3d lies far down, among the s bands, which pull its lower mark down to −9.9 eV, and can pull its centre too, which comes out at −3.85 eV, so neither is given as a value.", "Part of Np 6d lies far down, among the s bands, which pull its lower mark down to −13.6 eV, and can pull its centre too, which comes out at −5.54 eV, so neither is given as a value."]}, "run_times": {"this_property": ["Our DFT code, r²SCAN+rVV10 single point with density of states (16 atoms, 96 k-points, 490-point k-mesh for the density of states, spin-polarised): 50 s on 16 vCPUs (AMD EPYC)."]}}